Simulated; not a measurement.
{"formula": "ScAu6Zn6", "space_group": "Immm", "property": "Bader charges", "method": {"name": "r²SCAN, with Bader's analysis of the density", "program": "our DFT code", "known_error": "In our tests on over 100 crystals, our DFT code's and VASP's mean charges of an element differed by 0.01 e in the median, and by about 0.3 e at most, in perchlorates, where our DFT code's match a calculation with all the electrons."}, "notes": ["Sites are numbered by element in the order of the structure's list, and are given only where an element's atoms differ by 0.05 e or more.", "A Bader charge is not an oxidation state: in a salt it's usually smaller, and in an alloy it also counts how the atoms share the space.", "Our own script averages the atoms' charges, and gives any maximum of the density on a bond between two like atoms of a non-metal or metalloid to those atoms.", "Electrons between the atoms, as in an electride, count as an atom's unless the density has a maximum there.", "The values leave out spin–orbit coupling."], "values": {"mean_charges_e": {"Sc": 1.73, "Au": -0.72, "Zn": 0.43}, "charges_of_unlike_sites_e": {"Au1": -0.68, "Au2": -0.64, "Au3": -0.82}, "mean_basin_volumes_Å3": {"Sc": 11.4, "Au": 21.7, "Zn": 11.6}}, "structure": {"cell": {"a": 5.175, "b": 8.903, "c": 9.185}, "sites": [["Sc", "2a", 0, 0, 0], ["Au", "4g", 0, 0.3306, 0], ["Au", "4i", 0, 0, 0.3336], ["Au", "4j", 0.5, 0, 0.1667], ["Zn", "4h", 0, 0.2546, 0.5], ["Zn", "8k", 0.25, 0.25, 0.25]], "relaxed_in": "r²SCAN", "starting_structure": "a calculated one from the Alexandria database"}, "ground_state": {"method": "r²SCAN", "program": "our DFT code", "energy_above_hull_meV_per_atom": 14, "magnetic_order": "none"}, "run_times": {"this_property": ["Our DFT code, r²SCAN single point with Bader charges (13 atoms, 500 k-points): 28 s on 16 vCPUs (Intel Xeon)."]}}